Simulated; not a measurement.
{"formula": "YSb3Te6", "space_group": "P2_1/m", "property": "Bader charges", "method": {"name": "r²SCAN+rVV10, with Bader's analysis of the density", "program": "our DFT code", "known_error": "In our tests on over 100 crystals, our DFT code's and VASP's mean charges of an element differed by 0.01 e in the median, and by about 0.3 e at most, in perchlorates, where our DFT code's match a calculation with all the electrons."}, "notes": ["Sites are numbered by element in the order of the structure's list, and are given only where an element's atoms differ by 0.05 e or more.", "A Bader charge is not an oxidation state: in a salt it's usually smaller, and in an alloy it also counts how the atoms share the space.", "Our own script averages the atoms' charges, and gives any maximum of the density on a bond between two like atoms of a non-metal or metalloid to those atoms.", "The values leave out spin–orbit coupling.", "The remaining notes are on the crystal's structure and ground state.", "Without spin–orbit coupling, a narrow gap in r²SCAN+rVV10 of a compound of Sb, Te, Hg or Tl can be too wide as well as too narrow.", "With spin–orbit coupling a gap in r²SCAN+rVV10 is usually too narrow, so it needn't be nearer the real one than the gap without."], "caution": "The crystal's structure or ground state is in some doubt; see the notes after the results.", "values": {"mean_charges_e": {"Y": 1.82, "Sb": 0.62, "Te": -0.61}, "charges_of_unlike_sites_e": {"Te1": -0.38, "Te2": -0.5, "Te3": -0.41, "Te4": -0.75, "Te5": -0.68, "Te6": -0.94}, "mean_basin_volumes_Å3": {"Y": 16.7, "Sb": 26.6, "Te": 39.4}}, "structure": {"cell": {"a": 12.932, "b": 4.229, "c": 12.899, "beta": 109.24}, "sites": [["Y", "2e", 0.1919, 0.25, 0.0413], ["Sb", "2e", 0.343, 0.25, 0.4481], ["Sb", "2e", 0.6037, 0.25, 0.1428], ["Sb", "2e", 0.9577, 0.25, 0.6964], ["Te", "2e", 0.1258, 0.25, 0.4742], ["Te", "2e", 0.2359, 0.25, 0.8026], ["Te", "2e", 0.5715, 0.25, 0.3904], ["Te", "2e", 0.6109, 0.25, 0.9227], ["Te", "2e", 0.7641, 0.25, 0.7572], ["Te", "2e", 0.9713, 0.25, 0.1053]], "relaxed_in": "r²SCAN+rVV10", "starting_structure": "a calculated one from the Alexandria database"}, "ground_state": {"method": "r²SCAN+rVV10", "program": "our DFT code", "energy_above_hull_meV_per_atom": 33, "magnetic_order": "none"}, "notes_on_the_results": {"notes": ["The remaining notes are on the crystal's structure and ground state.", "The ground state's band edges weren't searched for again with spin–orbit coupling, so its gap with that may be too wide."]}, "run_times": {"this_property": ["Our DFT code, r²SCAN+rVV10 single point with Bader charges (20 atoms, 56 k-points): 28 s on 16 vCPUs (AMD EPYC)."]}}